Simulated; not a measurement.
{"formula": "CuMnCrS4", "space_group": "Imma", "property": "a calculation that gave no result", "of": {"calculation": "magnetocrystalline anisotropy", "settings": {"functional": "r2SCAN", "self-consistent": false}}, "method": {"name": "magnetocrystalline anisotropy, for the crystal as relaxed in r²SCAN", "program": "dft"}, "notes": ["The remaining notes are on the crystal's structure and ground state.", "Without a U, r²SCAN can turn an insulating sulfide or selenide with moments into a metal, as r²SCAN did GaV₄S₈ in our tests, though most such metals had no gap in HSE06 either.", "r²SCAN can give a metal moments that are too large, or that the real one lacks, and can choose the wrong order."], "structure": {"cell": {"a": 6.982, "b": 6.958, "c": 9.808}, "sites": [["Cu", "4e", 0, 0.25, 0.6218], ["Mn", "4c", 0.25, 0.25, 0.25], ["Cr", "4a", 0, 0, 0], ["S", "8h", 0, 0.0161, 0.2442], ["S", "8i", 0.2339, 0.25, 0.0091]], "relaxed_in": "r²SCAN", "starting_structure": "a calculated one from the Alexandria database"}, "ground_state": {"method": "r²SCAN", "program": "dft", "energy_above_hull_meV_per_atom": 0, "magnetic_order": "ferromagnetic"}, "notes_on_the_results": {"notes": ["The anisotropy is not settled, since the spins' response to spin–orbit coupling comes out unstable. An unstable response may be the method's fault, or the calculated collinear order may be no minimum."]}, "run_times": {"this_calculation": ["r²SCAN single point with force-theorem magnetic anisotropy, stopped by an error, 3 runs (14 atoms, 6×6×6 k-mesh, spin-polarised): 63 s to 2.6 min each on 16 vCPUs (AMD EPYC), summing to 4.7 min."]}}